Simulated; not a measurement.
{"formula": "Sc2InPuO8", "space_group": "Cmmm", "property": "refractive index and optical absorption", "method": {"name": "r²SCAN by independent particles, moved to HSE06's gap, without excitons, local fields, phonons or spin–orbit coupling", "program": "dft", "known_error": "We have no test on magnets, and in our tests on 54 other crystals with direct gaps over 1.2 eV, it missed the refractive index measured below the gap by 3% on average."}, "notes": ["In a magnet one shift for all transitions is crude, and those within an ion's own shell, which colour many such crystals, are missing. With Pu, spin–orbit coupling could lower the edge by anything from almost nothing to about 1.2 eV, and no value from this spectrum is corrected for that. If p, d or f levels of Pu form a band edge, spin–orbit coupling mixes them, which can brighten a weak or forbidden transition, though not one that parity forbids, and can shrink the spread between polarisations. r²SCAN misplaces the f levels of Pu, so the transitions from or to them are unreliable.", "Spin–orbit coupling, which is left out, splits a partly filled f shell, and may change the gap and this spectrum markedly.", "The onsets share the error of HSE06's gap. We have no test on such magnets, and in our tests on four magnetic dioxides of actinides HSE06 missed the measured gap by 0.3 eV on average.", "The remaining notes are on the crystal's structure and ground state.", "A partly filled 5f shell has several states in r²SCAN, and a calculation can end in one that is up to 0.1 eV per atom above the lowest, with another gap and another ranking of the magnetic orders.", "r²SCAN puts the filled 5f levels of plutonium too high and the empty ones too low, so the real gap may be much wider than r²SCAN's, as it was by 1.5 to 2 eV in our tests of three dioxides.", "With spin–orbit coupling a gap in r²SCAN is usually too narrow, so it needn't be nearer the real one than the gap without.", "r²SCAN can choose the wrong magnetic order, or give one to a crystal that really has none."], "caution": "The crystal's structure or ground state is in some doubt; see the notes after the results.", "structure": {"cell": {"a": 6.702, "b": 6.94, "c": 6.573}, "sites": [["Sc", "4k", 0, 0, 0.2361], ["In", "2b", 0.5, 0, 0], ["Pu", "2c", 0.5, 0, 0.5], ["O", "4g", 0.1932, 0, 0], ["O", "4h", 0.2056, 0, 0.5], ["O", "8n", 0, 0.3047, 0.2723]], "relaxed_in": "r²SCAN", "starting_structure": "a calculated one from the Alexandria database"}, "values": {"refractive_index_at_long_wavelengths": 2.29, "electronic_permittivity": 5.23, "refractive_index_at_589_nm": 2.45, "refractive_index_at_589_nm_by_polarisation": {"along a": 2.48, "along b": 2.34, "along c": 2.53}, "birefringence_at_long_wavelengths": 0.146, "birefringence_at_589_nm": 0.185, "abbe_number": null, "onset_of_direct_absorption_at_1_per_μm_eV": 2.71, "onset_above_band_gap_eV": 0.13, "onset_of_direct_absorption_at_10_per_μm_eV": 3.08, "direct_absorption_at_589_nm_per_μm": 0, "efficiency_of_an_ideal_solar_cell_0.5_μm_thick_by_direct_absorption_percent": 8.3}, "ground_state": {"method": "r²SCAN", "program": "dft", "energy_above_hull_meV_per_atom": 77, "magnetic_order": "antiferromagnetic"}, "notes_on_the_results": {"notes": ["Every transition is moved up by 1.03 eV, which makes the least direct gap 2.66 eV, as in HSE06. The band gap in HSE06 is 2.58 eV, and without phonons nothing is absorbed between the two.", "The transition across r²SCAN's least direct gap is weak: its Kane energy 2|p|²/m is 0.01 eV, as a mean over polarisations (0.00 along a, 0.00 along b and 0.03 along c). No transition at that point up to 3.0 eV higher has a mean Kane energy of 1 eV.", "Some polarisation reaches 1 per μm at 2.69 eV, and at 2.91 eV all of them do, a spread of 0.22 eV. By axis, it is first reached at 2.73 eV along a, 2.91 eV along b and 2.69 eV along c.", "Up to 10 eV, the mean ε₂, smoothed by 0.1 eV, has peaks of 4.1 at 4.4 eV and 7.1 at 7.4 eV.", "The mean index rises by 0.1958 from 656 to 486 nm, for an Abbe number of 7.4, which doesn't count, since the crystal absorbs at or near those wavelengths.", "Sunlight (AM1.5G) offers 5.3 mA/cm² above the band gap of 2.58 eV, of which a film 500 nm thick on a mirror, with no reflection at its front, absorbs 3.9 by direct transitions. With only the radiative loss of a perfect absorber with that gap, a film's efficiency would be 8.3%.", "The remaining notes are on the crystal's structure and ground state.", "The ground state's moments on plutonium are the spins alone, without the orbital moments that spin–orbit coupling brings. The real moments on plutonium, and their order, may be quite different, or they may vanish."]}, "run_times": {"this_property": ["HSE06 single point with band energies, 2 runs (24 atoms, 30 k-points, bands at 7 k-points, spin-polarised): 7.5 to 13 min each on 16 vCPUs (Intel Xeon).", "PBEsol+U single point, 2 runs (24 atoms, 12 k-points, spin-polarised): 15 to 16 s each on 4 vCPUs (Intel Xeon).", "PBEsol+U search for the lowest filling of the orbitals (24 atoms, 12 k-points, spin-polarised, light settings): 54 s on 4 vCPUs (Intel Xeon).", "r²SCAN single point with independent-particle optics, 2 runs (24 atoms, 128 k-points, spin-polarised): 57 s (1 k-point for the optics, 78 empty bands) and 12 min (112 empty bands, k·p interpolation between the k-points) on 16 vCPUs (Intel Xeon).", "Together these used 9.1 vCPU-hours."]}}